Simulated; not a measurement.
{"step": "SiBrCl* → SiCl* + Br*", "face": "tetragonal MoSi₂(110)", "about": "Part of a network of reactions for the thermal atomic layer deposition of MoSi2 on itself. The slab was cut from the crystal at rev-vdW-DF2's lattice (a = 3.215, c = 7.867 Å), and is 6.8 Å thick, with its lowest 50% of atoms held and Mo and Si outermost. In rev-vdW-DF2 its surface energy is 8% above that of the lowest face that was tried, (112), at chemical potentials midway between those of the film's equilibria with its two neighbouring solids. In rev-vdW-DF2's tests of this slab with Cl, CO and an adatom, a finer k-mesh than the energies' moved an energy of adsorption by up to 0.005 eV (0.2%), a wider cell (where the site was the same) by 0.007 eV (0.3%), and more held layers by 0.04 eV (2.1%), where the percentages are of those energies' mean size. The film is taken to be this form of the crystal, though it may grow in another, or be amorphous.", "method": "Plane-wave PAW DFT in our DFT code. rev-vdW-DF2 made the structures and vibrations, from starts that learned potentials proposed, and r²SCAN+rVV10, optB88-vdW and RPBE are single points on those structures. optB88-vdW is close kin to rev-vdW-DF2, so their agreement shows little, and RPBE has no dispersion, so it binds large fragments too weakly. A star marks what is adsorbed. Each fragment is alone in its cell on a clean face, where a film that grows is crowded and rough. Energies are electronic, with no zero-point energy unless they say so. The slab is Mo28Si56, with its lowest 42 atoms held, in a cell of 1.25 nm² by 22.5 Å, with a dipole correction. Its k-mesh is 2×2 shifted for structures and 3×3 for energies, which are extrapolated from a Gaussian smearing of 0.2 eV. Each energy had a search for lower electronic states. rev-vdW-DF2's also tested for a magnet, and the other methods have spin only where it found one. Wavenumbers are with the slab held still, so by the reduced mass the stretch of a bond to one of its atoms is too low, by up to about half where that atom is much the lighter. Reactants and products are each at their lowest found, and apart, from runs that aren't among those timed here. Atoms count as bonded within 1.22 times the sum of their covalent radii plus 0.1 Å, and hollows of different stacking aren't told apart.", "search": "The learned potential PET-MAD began 18 scans and 40 guesses with the bonds half made, and refined the lowest, which it also tried at 24 other places. Another learned potential climbed from 32 copies of the lowest tops. DFT tried 3 of the lowest paths, and a lower one may exist. Moves between sites and conformers are taken to be faster than the step. One calculator jumped between all these structures, which is the likely cause of any warning on its trajectory's energy.", "known_errors": ["Against 15 barriers of small molecules on Ru, Rh, Ir and NiAl, derived from measurements (three are those of functionals that match molecular beams, one of them RPBE), the mean absolute error was 0.41 eV (46% of the mean size) in rev-vdW-DF2, 0.50 (55%) in r²SCAN+rVV10, 0.35 (39%) in optB88-vdW and 0.16 (18%) in RPBE. On average rev-vdW-DF2 put the 7 from the gas 0.56 eV (77%) too low, the 5 splittings on the surface 0.29 eV (31%) too low and the 3 recombinations 0.28 eV (22%) too high. In rev-vdW-DF2, 29 differences between them of over 0.2 eV (0.87 on average) were 58% off, and 86% had the right sign. So rev-vdW-DF2 missed our pass mark (0.2 eV and 25%, with differences under 50% off and 85% right in sign). RPBE met it. Trends between faces are barely tested. No measured case had a halogen, a precursor or a large ligand, or was on Mo or a silicide.", "A random 162 steps were searched again on PET-MAD alone, about three times as hard and from another seed. In rev-vdW-DF2 its top was over 0.1 eV lower (about 14% of a typical barrier) in 24, and that much higher in 11. Only 10 of the lower ones were converged saddles that lead to the products, and those were at most 0.5 eV lower.", "As a test of the program alone, VASP made r²SCAN+rVV10 single points on the same structures for 1099 steps of smaller fragments without spin. Its barriers differed from our DFT code's by a mean 0.004 eV (0.6% of their mean size), and by at most 0.03."], "outcome": "The top is a saddle that was converged on DFT's forces, with a negative curvature along its mode. DFT relaxations from its two sides gave the structures before and after it. Those could stop at 0.05 eV/Å, so either may be a shelf and no true minimum.", "top_above_the_reactants_eV": {"rev-vdW-DF2": 0.07, "r²SCAN+rVV10": 0.09, "optB88-vdW": 0.06, "RPBE": 0.08, "range": "0.03 eV, of values near zero (0.03 eV without RPBE)"}, "reaction_energy_eV": {"rev-vdW-DF2": -0.32, "r²SCAN+rVV10": -0.3, "optB88-vdW": -0.34, "RPBE": -0.37, "range": "0.07 eV, 21% of their mean size (0.04 eV without RPBE)", "signs": "agree"}, "rates": {"about": "By transition-state theory, at kT/h over the highest in free energy of the top and the two sides, with no tunnelling, diffusion or count of equivalent paths. Where two fragments meet, a constant is per site, and is to be multiplied by both coverages. The adsorbate's atoms vibrate harmonically on a rigid slab, with imaginary modes and those under 50 cm⁻¹ raised to that, which understates the entropy of what is loosely bound.", "°C": [200, 300, 400], "forward": {"rev-vdW-DF2_zero_point_change_to_the_top_eV": -0.01, "rev-vdW-DF2_prefactor_over_the_top_at_300_°C_per_s": "2.5e+12", "log10_rate_constant_per_s": {"rev-vdW-DF2": [11.8, 11.9, 12.0], "r²SCAN+rVV10": [11.5, 11.6, 11.8], "optB88-vdW": [11.8, 12.0, 12.0], "RPBE": [11.6, 11.7, 11.8], "range": [0.3, 0.4, 0.2], "range_without_RPBE": [0.3, 0.4, 0.2]}}, "backward": {"rev-vdW-DF2_zero_point_change_to_the_top_eV": 0.0, "rev-vdW-DF2_prefactor_over_the_top_at_300_°C_per_s": "8.9e+11", "log10_rate_constant_per_s": {"rev-vdW-DF2": [7.9, 8.6, 9.1], "r²SCAN+rVV10": [7.8, 8.5, 9.0], "optB88-vdW": [7.7, 8.4, 9.0], "RPBE": [7.1, 7.9, 8.5], "range": [0.8, 0.7, 0.6], "range_without_RPBE": [0.2, 0.2, 0.1]}}}, "in_rev-vdW-DF2": {"apart": {"SiBrCl*": "Si to 2 Mo and 2 Si; Br to 1 Mo", "Br*": "Br to 1 Mo", "SiCl*": "Si to 2 Mo and 2 Si"}, "along_the_path": {"before": {"eV_against_the_top_on_the_structures_mesh": -0.07, "parting_Si2–Br3_Å": 2.41, "bonded": "Si to 2 Mo and 2 Si; Br to 1 Mo"}, "top": {"eV_against_the_top_on_the_structures_mesh": 0.0, "parting_Si2–Br3_Å": 2.87, "bonded": "Si to 2 Mo and 2 Si; Br to 1 Mo"}, "after": {"eV_against_the_top_on_the_structures_mesh": -0.12, "parting_Si2–Br3_Å": 3.75, "bonded": "Si to 2 Mo and 2 Si; Br to 1 Mo and 1 Si"}}, "at_the_top": {"bonds_to_the_slab_Å": {"Si2–Si(s)": [2.25, 2.25], "Si2–Mo(s)": [2.86, 2.9], "Br3–Mo(s)": [2.66]}, "own_bonds_Å": {"Cl1–Si2": 2.07, "Si2–Br3": 2.87}, "bader_charge_e": -0.72, "bader_charges_e": {"Cl1": -0.72, "Si2": 0.51, "Br3": -0.51}, "work_function_eV": {"clean": 4.45, "with_it": 4.98}, "d_band_centre_of_the_bonded_atoms_when_clean_eV": -0.11, "largest_move_of_a_slab_atom_Å": 0.22, "wavenumbers_cm-1": "60i 22 49 81 102 154 220 329 572", "structure_Å": "Cl1 0.00 0.00 3.67; Si2 -0.16 -0.61 1.70; Br3 -0.71 -3.26 2.64; Si(s) 1.30 -0.91 0.00; Si(s) -1.63 -0.34 0.01; Mo(s) 0.26 1.59 -0.07; Mo(s) -0.61 -2.92 0.00"}}, "run_times": ["a search for a fragment's poses with the learned potential PET-MAD (87 atoms): 357 s on 16 vCPUs (AMD EPYC).", "a search for a step's saddles with the learned potential PET-MAD (87 atoms): 931 s on 16 vCPUs (Intel Xeon).", "rev-vdW-DF2 search for a saddle and its ends in our DFT code, with the learned potential PET-MAD choosing the steps (87 atoms): 862 s on 16 vCPUs (AMD EPYC).", "rev-vdW-DF2 relaxation of a slab in our DFT code (84 atoms): 23 s on 16 vCPUs (AMD EPYC).", "rev-vdW-DF2 single point on a slab in our DFT code, with a search for lower electronic states, 3 runs (84 to 87 atoms): 35 to 324 s each on 16 vCPUs (AMD EPYC, Intel Xeon).", "r²SCAN+rVV10 single point on a slab in our DFT code, with a search for lower electronic states, 2 runs (84 to 87 atoms): 106 to 251 s each on 16 vCPUs (AMD EPYC, Intel Xeon).", "optB88-vdW single point on a slab in our DFT code, with a search for lower electronic states, 2 runs (84 to 87 atoms): 39 to 63 s each on 16 vCPUs (AMD EPYC, Intel Xeon).", "RPBE single point on a slab in our DFT code, with a search for lower electronic states, 2 runs (84 to 87 atoms): 77 to 101 s each on 16 vCPUs (Intel Xeon).", "searches for saddles and their ends with a learned potential, and not DFT (87 atoms): 14 s on one shared H100.", "rev-vdW-DF2 force constants of an adsorbate by finite differences in our DFT code (87 atoms): 297 s on 16 vCPUs (AMD EPYC)."]}